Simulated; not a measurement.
{"formula": "NpO3", "space_group": "I4/mcm", "property": "band gap", "method": {"name": "HSE06, without phonons or spin–orbit coupling", "program": "dft", "known_error": "We have no test on such magnets, and in our tests on four magnetic dioxides of actinides HSE06 missed the measured gap by 0.3 eV on average."}, "notes": ["Spin–orbit coupling, which is left out, splits a partly filled f shell, and may change this gap markedly.", "Coordinates of k are in the reciprocal axes of the conventional cell.", "The remaining notes are on the crystal's structure and ground state.", "A partly filled 5f shell has several states in r²SCAN, and a calculation can end in one that is up to 0.1 eV per atom above the lowest, with another gap and another ranking of the magnetic orders.", "The ground state's moments on neptunium are the spins alone, without the orbital moments that spin–orbit coupling brings. The real moments on neptunium, and their order, may be quite different, or they may vanish.", "r²SCAN puts the filled 5f levels of neptunium too high and the empty ones too low, so the real gap may be much wider than r²SCAN's, as it was by 1.5 to 2 eV in our tests of three dioxides.", "r²SCAN can choose the wrong magnetic order, or give one to a crystal that really has none."], "values": {"band_gap_eV": 3.36, "gap_type": "indirect", "valence_top_at": "Γ", "conduction_bottom_at": "zone-boundary point k = (0.5, 0.5, 0)", "least_direct_gap_eV": 3.41, "least_direct_gap_at": "Γ", "band_gap_with_spin_orbit_eV": null}, "structure": {"cell": {"a": 5.9, "c": 8.241}, "sites": [["Np", "4d", 0, 0.5, 0], ["O", "4b", 0, 0.5, 0.25], ["O", "8h", 0.2236, 0.7236, 0]], "relaxed_in": "r²SCAN", "starting_structure": "a guess, made by putting other elements into another crystal's structure, and relaxing or resizing it with learned potentials"}, "ground_state": {"method": "r²SCAN", "program": "dft", "energy_above_hull_meV_per_atom": 0, "band_gap_eV": 1.51, "band_gap_with_spin_orbit_eV": 1.08, "magnetic_order": "antiferromagnetic"}, "notes_on_the_results": {"notes": ["HSE06 with spin–orbit coupling isn't set up here for magnets. The change that the coupling makes in r²SCAN would leave a gap of 2.94 eV, but what it does to this partly filled shell there needn't hold in HSE06."]}, "run_times": {"this_property": ["HSE06 single point with band energies, 2 runs (8 atoms, 75 k-points, spin-polarised): 74 s (bands at 3 k-points) and 2.1 min (bands at 4 k-points) on 16 vCPUs.", "PBEsol+U single point, 2 runs (8 atoms, 16 k-points, spin-polarised): 8 to 9 s each on 4 vCPUs (Intel Xeon).", "PBEsol+U search for the lowest filling of the orbitals (8 atoms, 16 k-points, spin-polarised, light settings): 15 s on 4 vCPUs (Intel Xeon).", "Together these used 55 vCPU-minutes."]}}